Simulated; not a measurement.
{"formula": "BaCo2Sn2O7", "space_group": "C2/m", "property": "electronic permittivity and Born charges", "method": {"name": "HSE06 perturbation theory, with the ions held, on the structure from r²SCAN+U (U = 2.3 eV on Co), in its magnetic order", "program": "dft", "known_error": "In our tests of HSE06 on 15 magnetic insulators, beside four in which it gave no value or didn't finish, the electronic permittivity was typically 6% from the measured one, and no crystal's mean error was much over 10%, except in two compounds of Eu, whose values were 20 and 51% too high."}, "notes": ["The indices and the reflectance, at normal incidence, hold well below the gap and above the vibrations, and the polarisability is by Clausius and Mossotti's relation. A single permittivity is a mean over directions, and the single index and the reflectance follow from the mean electronic permittivity. The principal indices are listed lowest first, and the birefringence is their spread.", "Tensors have x along a and y in the plane of a and b, and a Born tensor is that of the atom at its site's listed position, with a row for each direction of the field. An element's sites are numbered in the structure's order.", "The structure's stability wasn't tested in HSE06.", "The values leave out spin–orbit coupling.", "The remaining notes are on the crystal's structure and ground state.", "In our tests on oxides, the gap in r²SCAN with a U missed measured ones by 0.5 eV on average, and was about as often too wide as too narrow.", "r²SCAN+U can choose the wrong magnetic order, or give one to a crystal that really has none.", "With a U, an order of the d orbitals can distort a crystal far more than it really does."], "caution": "Some of these results are doubtful; see the notes after them.", "values": {"electronic_permittivity": 4.19, "refractive_index": 2.05, "principal_refractive_indices": [2.036, 2.05, 2.055], "birefringence": 0.019, "reflectance_below_the_gap": 0.118, "electronic_polarisability_Å3_per_formula_unit": 18.4, "electronic_permittivity_tensor": [[4.2, 0, 0], [0, 4.22, 0], [0, 0, 4.15]], "born_charges_e": [{"site": "Ba", "mean": 2.74, "tensor": [[2.67, 0, -0.01], [0, 2.67, 0], [-0.02, 0, 2.89]]}, {"site": "Co", "mean": 2.21, "tensor": [[2.24, 0, 0.11], [0, 2.18, 0], [0.07, 0, 2.22]]}, {"site": "Sn", "mean": 4.38, "tensor": [[4.54, 0, -0.01], [0, 4.53, 0], [-0.01, 0, 4.08]]}, {"site": "O1", "mean": -2.43, "tensor": [[-1.93, 0, 0], [0, -1.92, 0], [0, 0, -3.43]]}, {"site": "O2", "mean": -2.14, "tensor": [[-2.34, 0, -0.06], [0, -2.32, 0], [-0.07, 0, -1.75]]}, {"site": "O3", "mean": -2.31, "tensor": [[-2.41, 0.86, -0.01], [0.87, -2.38, -0.02], [0.01, 0, -2.14]]}]}, "structure": {"cell": {"a": 5.888, "b": 5.899, "c": 9.079, "beta": 108.89}, "sites": [["Ba", "2a", 0, 0, 0], ["Co", "4h", 0, 0.2476, 0.5], ["Sn", "4i", 0.3827, 0, 0.7651], ["O", "2b", 0, 0.5, 0], ["O", "4i", 0.2668, 0, 0.5269], ["O", "8j", 0.1266, 0.2485, 0.7565]], "relaxed_in": "r²SCAN+U (U = 2.3 eV on Co)", "starting_structure": "a calculated one from the Alexandria database"}, "ground_state": {"method": "r²SCAN+U", "program": "dft", "energy_above_hull_meV_per_atom": 49, "magnetic_order": "antiferromagnetic"}, "notes_on_the_results": {"notes": ["Those differ slightly, which adds to the error of any difference between the runs, and can by itself fail a check.", "The field's first k-mesh was too coarse, so HSE06's response is from a finer one.", "The remaining notes are on the crystal's structure and ground state.", "The crystal's structure is within 0.1 Å of space group I4/mmm.", "The crystal's relaxation began in space group I4/mmm with 12 atoms in the primitive cell, and didn't keep that symmetry."]}, "run_times": {"this_property": ["HSE06 single point (24 atoms, 12 k-points, spin-polarised): 3.6 min on 16 vCPUs (Intel Xeon).", "HSE06 DFPT permittivity and Born charges with their ground state (24 atoms, 12 k-points, spin-polarised): 20 min on 32 vCPUs (Intel Xeon).", "PBEsol+U single point, 4 runs (24 atoms, spin-polarised): from 11 s (24 k-points, light settings) to 38 s (36 k-points) on 4 vCPUs (Intel Xeon), summing to 1.7 min.", "PBEsol+U single point (24 atoms, 144 k-points, spin-polarised): 33 s on 16 vCPUs (Intel Xeon).", "PBEsol+U search for the lowest filling of the orbitals, 2 runs (24 atoms, 12 k-points, spin-polarised, light settings): 10 s to 2.9 min each on 4 vCPUs (Intel Xeon).", "PBEsol+U single point with band energies, 2 runs (24 atoms, 144 k-points, spin-polarised): 19 s (bands at 5 k-points) and 65 s (bands at 159 k-points) on 16 vCPUs.", "HSE06 DFPT permittivity and Born charges with their ground state (24 atoms, 60 k-points, further k-points of its own for the field's response, spin-polarised): 30 min on 32 vCPUs (Intel Xeon).", "Together these used 28 vCPU-hours."]}}